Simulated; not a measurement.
{"formula": "ZnVO3", "space_group": "Pnma", "property": "lattice thermal conductivity", "of": {"temperature_K": 600}, "method": {"name": "the phonons' Boltzmann equation with three-phonon, four-phonon and isotope scattering but none by spins, and wave-like tunnelling between branches, on forces from r²SCAN+U", "program": "The DFT code, phono3py 4.13 and FourPhonon 1.3, with our own scripts for the force constants", "known_error": "In our tests near 300 K, some in PBEsol, crystals that were too anharmonic for this method or had imaginary modes came out at 0.3 to 4 times the measured value."}, "notes": ["The crystal is taken as perfectly ordered, and any mixing of its elements on one kind of site, as in a solid solution, would usually lower the conductivity, and greatly if their masses differ widely.", "The forces are those of the antiferromagnetic state that was calculated, at 0 K. Heat that the spins carry is left out, and so is their scattering of phonons. That scattering would lower the lattice's part, above all where the spins are disordered. In our test at 300 K, MnF₂, MnO and MnTe, and NiO and Fe₂O₃ with a U, came out at 0.7 to 1.4 times their measured conductivities, but Cr₂O₃ at 3.4 times.", "An element's sites are numbered in the order in which the structure lists them.", "Wavevectors q are in the reciprocal axes of the conventional cell.", "The remaining notes are on the crystal's structure and ground state.", "r²SCAN+U can choose the wrong magnetic order, or give one to a crystal that really has none.", "A U can give moments to a compound with one d electron that really has none, as it does the metal SrVO₃, and VO₂, whose ions really pair."], "caution": "Some of these results are doubtful; see the notes after them.", "values": {"conductivity_W_per_m_K": null}, "structure": {"cell": {"a": 5.065, "b": 7.505, "c": 5.073}, "sites": [["Zn", "4c", 0.0327, 0.25, 0.4917], ["V", "4a", 0, 0, 0], ["O", "4c", 0.4281, 0.25, 0.3886], ["O", "8d", 0.1912, 0.5612, 0.3317]], "relaxed_in": "r²SCAN+U (U = 1 eV on V)", "starting_structure": "a calculated one from the Alexandria database"}, "ground_state": {"method": "r²SCAN+U", "program": "dft", "energy_above_hull_meV_per_atom": 73, "magnetic_order": "antiferromagnetic"}, "notes_on_the_results": {"notes": ["The conductivity isn't settled, since at 600 K the calculated widths of its phonons are on average 8.6% of their frequencies, and we trust this perturbation theory only up to 8%. The fitted force constants give no imaginary phonon.", "The solution itself came to 3.13 W/(m K), as a mean over directions. That and the figures below may be far off, and count as no values. In our tests, crystals that were too anharmonic mostly came out at 0.4 to 0.9 times their measured conductivities, but CuI at 4 times. The force constants were fitted to the forces in 70 randomly displaced supercells, with Born charges found by perturbation theory with PBEsol+U, on the crystal as relaxed in that, with a U of 2.4 eV on V.", "By direction, the solution came to 3.33 W/(m K) along a, 3.07 along b and 2.99 along c.", "The heat capacity is 4.00 MJ/(m³ K). In displacements as large as classical thermal motion's, the cubic forces are 24% of the harmonic ones. The strongest bonds set that figure, which says little of a loosely held atom. Over all the modes, most of which carry little heat, the phonons' widths are on average 8.6% of their frequencies. Four-phonon collisions make 14% of the scattering of those that carry the heat.", "Half of the heat is carried by phonons below 84 cm⁻¹, and nine tenths below 293, in a spectrum that reaches 759. Half is carried by free paths of over 5.1 nm, in modes that hold 0.85% of the heat capacity. Half is carried by phonons that are faster than 3.4 km/s, and half by those that live longer than 1.7 ps. These medians follow whichever modes still carry the heat, so more scattering can raise them.", "By frequency, in steps of 50 cm⁻¹ from zero, the shares of the heat are 23, 35, 8, 8, 11, 5, 3 and 2%, with 4% above 400. By branch, counted from the lowest at each wavevector, the first 6 carry 19, 21, 6, 13, 1 and 1%, and the other 54 together 39%.", "These are the 8 modes with the largest shares of the heat on this mesh of 405 wavevectors, each with its number of equivalent wavevectors, its frequency, speed and lifetime, and their joint share: branch 2 at q = (0, 1/5, 0), ×2, 36 cm⁻¹, 4.0 km/s, 27 ps, 5.1%; branch 1 at q = (0, 0, 1/9), ×2, 30 cm⁻¹, 4.0 km/s, 31 ps, 4.6%; branch 4 at q = (0, 0, 1/9), ×2, 55 cm⁻¹, 7.2 km/s, 9.5 ps, 4.5%; branch 3 at q = (1/9, 0, 0), ×2, 61 cm⁻¹, 7.5 km/s, 5.7 ps, 3.0%; branch 1 at q = (1/9, 0, 0), ×2, 27 cm⁻¹, 3.5 km/s, 23 ps, 2.6%; branch 4 at q = (0, 1/5, 1/9), ×4, 81 cm⁻¹, 5.7 km/s, 3.7 ps, 2.2%; branch 1 at q = (1/9, 0, 1/9), ×4, 39 cm⁻¹, 3.4 km/s, 11 ps, 2.1%; branch 4 at q = (0, 1/5, 0), ×2, 66 cm⁻¹, 6.5 km/s, 3.6 ps, 1.8%. The modes nearest Γ also stand for the longer waves that the mesh misses, so their shares, and those of the lowest frequencies, depend on the mesh.", "It would be 10% higher without four-phonon scattering, 1% higher with one isotope of each element, and the same by relaxation times, which treat every collision as resisting the flow. Tunnelling between modes gives 39% of it, or 1.2 W/(m K), which is left out of the shares of the heat above. Our own correction for the longest sound waves, which phono3py's mesh samples poorly, gives 9% of the conductivity. In grains of 100 nm, whose walls scatter every phonon, it is 2.81 W/(m K), or 90% as much. That includes 1.2 W/(m K) of tunnelling, which was calculated again with the walls' scattering added to the modes' widths. Of the heat in those grains, tunnelling aside, half is carried below 101 cm⁻¹ and nine tenths below 317, and the lowest three branches carry 39%. With tunnelling, the conductivity within such a grain is 3.07 W/(m K) along a, 2.75 along b and 2.60 along c. Tunnelling isn't calculated again for the mean values without four-phonon scattering and with one isotope of each element, but is held at 1.2 W/(m K).", "By the fitted force constants, the lowest optical mode at Γ is 39 cm⁻¹, with 42% of its kinetic energy on Zn, 35% on O (29% on O2) and 23% on V; and the lowest mode of the waves that double the cell, at q = (1/2, 0, 1/2), is 69 cm⁻¹, moving the atoms mostly along b, with 67% of its kinetic energy on Zn, 19% on O (16% on O2) and 14% on V. Under 40 cm⁻¹ the fit can be off by tens of cm⁻¹, and can hide a weak instability. A mode can be low because its atoms are heavy, so these shares needn't show which atom is held most loosely.", "At 600 K its phonons are strongly damped. Heat then also shifts their frequencies, which is left out, and can change the value by a third or more.", "A separate calculation of its harmonic spectrum, by frozen waves, found no imaginary mode at its own wavevectors.", "The remaining notes are on the crystal's structure and ground state.", "Another structure of this formula, one built by analogy with a form of MgVO₃, in space group Cmcm, lies 68 meV per atom below the crystal."]}, "run_times": {"this_property": ["Drawing of randomly displaced supercells: 2 s on 4 vCPUs (Intel Xeon).", "r²SCAN+U single point, 74 runs (spin-polarised): from 30 s (60 atoms, 12 k-points) to 7.4 min (100 atoms, 18 k-points) on 16 vCPUs, summing to 1.8 h.", "PBEsol+U single point, 4 runs (20 atoms, spin-polarised): from 15 s (24 k-points, light settings) to 32 s (75 k-points) on 4 vCPUs (Intel Xeon), summing to 96 s.", "PBEsol+U single point (20 atoms, 192 k-points, spin-polarised): 15 s on 16 vCPUs (Intel Xeon).", "PBEsol+U search for the lowest filling of the orbitals, 2 runs (20 atoms, 18 k-points, spin-polarised, light settings): 16 s to 2.4 min each on 4 vCPUs (Intel Xeon).", "PBEsol+U relaxation (20 atoms, 96 k-points, spin-polarised, 6 steps): 18 s on 16 vCPUs (Intel Xeon).", "PBEsol+U single point with band energies, 2 runs (20 atoms, 192 k-points, spin-polarised): 12 s (bands at 41 k-points) and 31 s (bands at 176 k-points) on 16 vCPUs (Intel Xeon).", "PBEsol+U DFPT permittivity and Born charges with their ground state (20 atoms, 192 k-points, further k-points of its own for the field's response, spin-polarised): 3.9 min on 16 vCPUs (Intel Xeon).", "phono3py and FourPhonon, phonon Boltzmann transport with three-phonon scattering and randomly sampled four-phonon processes, after a fit of force constants to given forces (20 atoms, 405 three-phonon q-points): 5.6 min on 16 vCPUs (AMD EPYC).", "Together these used 32 vCPU-hours."]}}